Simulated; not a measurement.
{"formula": "Sc3RuSi3", "space_group": "Pnma", "property": "plasma frequency and Fermi velocity", "method": {"name": "r²SCAN", "program": "The DFT code and BoltzTraP2 26.3.1", "known_error": "In our tests on 28 metals, its plasma frequencies missed the measured ones by 13% in the median and were mostly too high, most of all in the magnets Fe and FeSn, at 1.7 and 2.6 times the measured."}, "notes": ["BoltzTraP2 interpolated the bands from 540 irreducible k-points. The sums over the Fermi surface are at 300 K, without spin–orbit coupling. The plasma frequency is Drude's, unscreened. All electrons are taken to have one mean free path λ, which isn't calculated. Correlations that make electrons heavier are left out."], "structure": {"cell": {"a": 11.701, "b": 3.988, "c": 10.267}, "sites": [["Sc", "4c", 0.0195, 0.25, 0.1226], ["Sc", "4c", 0.1049, 0.25, 0.4212], ["Sc", "4c", 0.2982, 0.25, 0.1605], ["Ru", "4c", 0.1778, 0.25, 0.89], ["Si", "4c", 0.0449, 0.25, 0.6949], ["Si", "4c", 0.3225, 0.25, 0.514], ["Si", "4c", 0.3424, 0.25, 0.7516]], "relaxed_in": "r²SCAN", "starting_structure": "a calculated one from the Materials Project"}, "values": {"plasma_frequency_eV": 1.9, "rms_fermi_velocity_1e5_m_per_s": 2.26, "resistivity_times_mean_free_path_1e-16_ohm_m2": 33.9, "lowest_plasma_frequency_eV": 1.17, "highest_plasma_frequency_eV": 2.68, "resistivity_times_mean_free_path_along_best_axis_1e-16_ohm_m2": 19.5, "resistivity_times_mean_free_path_along_worst_axis_1e-16_ohm_m2": 71.3}, "ground_state": {"method": "r²SCAN", "program": "dft", "energy_above_hull_meV_per_atom": 0, "magnetic_order": "none"}, "notes_on_the_results": {"notes": ["The plasma frequency is 2.68 eV along b, 1.50 along a and 1.17 along c, with a root mean square of 1.90.", "The resistivity times λ is 19.5 × 10⁻¹⁶ Ω m² along b, 43.5 along a and 71.3 along c, with a harmonic mean of 33.9."]}, "run_times": {"this_property": ["r²SCAN single point with band energies, 7 runs (28 atoms, 96 k-points): from 19 s (bands at 40 k-points) to 2.1 min (bands at 320 k-points) on 16 vCPUs, summing to 6.6 min.", "BoltzTraP2, band interpolation and Boltzmann transport, 4 runs (28 atoms): from 3 s (14 bands, 40 irreducible k-points) to 4 s (14 bands, 540 irreducible k-points) on 4 vCPUs (Intel Xeon), summing to 13 s.", "Together these used 1.8 vCPU-hours."]}}